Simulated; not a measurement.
{"material": "amorphous Y₀.₅Zr₀.₅O₁.₂₇N₀.₃₂ on 4H-SiC", "family": "amorphous insulators on GaN and silicon carbide", "design": {"channel": "4H-SiC", "host": "Y", "guest": "Zr", "share": 0.5, "nitrogen": 0.2}, "what": "band alignment of amorphous Y₀.₅Zr₀.₅O₁.₂₇N₀.₃₂ on 4H-SiC(0001)", "method": "The line-up is the mean of 10 stacks in r²SCAN, and the insulator's edges are the median of 6 vibrating cells in dielectric-dependent PBE0. All were quenched with the learned potential PET-MAD. The channel's edges are HSE06's, with spin–orbit coupling. The code is our DFT code, but for the channel's lattice and spin–orbit shift and the permittivity, which are VASP's. The interfaces are abrupt, with no interlayer. A stack has a gap if r²SCAN gives it over 0.3 eV at its one k-point. The others are averaged in, and the barriers are unsound if they are the majority. The optical permittivity is from r²SCAN in VASP.", "check_against_measurements": {"summary": "Barriers for holes were compared with 18 photoemission values from three groups, mostly of simple oxides on GaN. A change of insulator within one group's values was 0.63 eV off, against 1.03 eV for predicting no change, but among the metal oxides alone it was hardly better than predicting no change. Barriers for electrons failed the same check (1.6 eV off, no better than no change), and oxynitrides, the interface's own dipole and the other properties are unchecked.", "properties": {"barrier for holes": {"bar": "missed, with an error in a change of 0.63 eV, where 0.5 was allowed and predicting no change gives 1.03", "least_change_taken_as_resolved": "0.65 eV"}}, "failed": {"barrier for electrons": "an error in a change of 1.63 eV, against a bar of 0.50 and 1.60 for predicting no change"}}, "known_limit": "Against 12 measured cases on GaN and SiC, ten of this method's conduction edges were within about 0.8 eV, as often high as low. MgO's was about 3 eV too low, and that of an oxide of Al and Ti 1.5 eV too high. So a change in the barrier for electrons between insulators was no better than predicting none.", "caveats": ["By our own rule, a cell is partly crystallised if its cations' strongest Bragg peak is over half a perfect crystal's. Glassy ones have 0.15 to 0.4 of it, and some lie between.", "The hybrid's gaps of these glasses can miss those of real films by about 2 eV either way. Silica's is 9.9 eV against a measured 8.9 (Afanas'ev and Stesmans, 2000), and MgO's barriers on GaN are 2.3 eV for holes and 0.1 for electrons, against a measured 1.2 and 2.8 (Supardan and colleagues, 2019)."], "percent_of_stacks_with_a_gap": 100.0, "channel_gap_ev": 3.137, "values": {"electron_barrier_ev": -0.054, "hole_barrier_ev": 1.419, "insulator_gap_ev": 4.502, "density_g_cm3": 5.151, "optical_permittivity": 4.635}, "standard_errors_of_sampling": {"electron_barrier_ev": 0.143, "hole_barrier_ev": 0.142, "insulator_gap_ev": 0.064, "density_g_cm3": 0.038, "optical_permittivity": 0.042}, "partly_crystallised_but_counted_with_the_rest": {"stacks": "1 of 10", "cells_of_the_glass": "2 of 6"}, "definitions": "The barrier for holes is the channel's valence edge less the insulator's, and that for electrons is the insulator's conduction edge less the channel's. By our own rule, the glass's valence edge passes over one filled level for every 20 anions, which in oxides usually puts it 0.2 to 0.7 eV under the highest, and with nitrogen can put it further. Its conduction edge passes over up to as many empty levels that are spread over fewer than ten atoms.", "run_times": ["r²SCAN and HSE06 on the channel's crystal in our DFT code (8 atoms): 8 s on 16 vCPUs (Intel Xeon).", "melt, quench and vibrations of the glass with PET-MAD, 6 runs (99 atoms): 1,512 to 1,624 s each on 4 vCPUs (AMD EPYC).", "r²SCAN relaxation of the glass in our DFT code, 6 runs (99 atoms): 198 to 818 s each on 16 vCPUs (AMD EPYC, Intel Xeon).", "levels of the glass in our DFT code, once with HSE06 and twice with dielectric-dependent PBE0, 6 runs (99 atoms): 198 to 499 s each on 16 vCPUs (AMD EPYC, Intel Xeon).", "melt and quench of the insulator on the channel with PET-MAD, 10 runs (272 atoms): 671 to 1,394 s each on 16 vCPUs (AMD EPYC, Intel Xeon).", "r²SCAN relaxation of the stack in our DFT code, 10 runs (368 atoms): 184 to 492 s each on 16 vCPUs (AMD EPYC, Intel Xeon)."]}